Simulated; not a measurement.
{"formula": "Eu2(CN2)Br2", "space_group": "C2/m", "property": "orbital make-up of the electronic states", "method": {"name": "r²SCAN, with Löwdin's projections of the states", "program": "our DFT code", "known_error": "In our tests on 61 crystals, our DFT code and VASP agreed within 0.05 eV on a centre and 1 point on a share nine times in ten, but another choice of orbitals often changes a share by 10 to 60% of itself, and typically moves a centre by 0.1 eV, or by 0.3 for an early metal's d and 0.7 for a metal's p."}, "notes": ["Our DFT code projects the states on free atoms' orbitals, made orthogonal by Löwdin's method, and our own script averages over energy, so counts and shares are approximate.", "A shell's centre is the mean energy of the middle 80% of its filled states, over all its element's atoms, and its marks are the means around their 10% and 90% points. Its count includes its share of the bonds, so a formally empty shell has one too.", "What a shell has below the lowest energy that is counted, as in the 2s bands of N, O and F, is left out, so its count can be short.", "Energies are from the valence-band top, and states are counted down to −12 eV. A shell may have gaps between its marks, so its centre is a mean and needn't be a level. Weight in a distant band can pull a mark far out, and the centre too.", "The shares of the highest filled and the lowest empty state are means over any states that are degenerate with them. Those within 0.3 eV can differ, since a flatter band nearby can outweigh that state.", "The rest of the states lies in shells that aren't named, such as most elements' outer s, or in no orbital, as between the atoms. Most metals' empty p shells aren't projected on, so their neighbours' counts and shares take in part of that weight.", "The d shell of Eu is wide enough to take in part of the neighbours' states, so its weight in the filled states can be too high.", "These states are calculated without spin–orbit coupling, which would split Br 4p and Eu 4f.", "The remaining notes are on the crystal's structure and ground state.", "r²SCAN can make the volume of a compound of divalent Eu 5% too small.", "r²SCAN puts europium's filled 4f states too high, so the real gap may be much wider than r²SCAN's.", "r²SCAN can choose the wrong magnetic order, or give one to a crystal that really has none."], "structure": {"cell": {"a": 9.911, "b": 4.274, "c": 7.445, "beta": 97.5}, "sites": [["Eu", "4i", 0.319, 0, 0.215], ["C", "2a", 0, 0, 0], ["N", "4i", 0.1146, 0, 0.9528], ["Br", "4i", 0.3718, 0, 0.6508]], "relaxed_in": "r²SCAN", "starting_structure": "a calculated one, made by putting other elements into a structure from the Materials Project or the Crystallography Open Database and relaxing it with the learned potential PET-OMat"}, "values": {"filled_shells": {"Eu 5d": {"electrons_per_atom": 0.9, "centre_eV": -5.65, "lower_mark_eV": -8.1, "upper_mark_eV": -3.3}, "Eu 4f": {"electrons_per_atom": 7.0, "centre_eV": -0.18, "lower_mark_eV": -0.2, "upper_mark_eV": -0.1}, "C 2p": {"electrons_per_atom": 1.9, "centre_eV": -7.6, "lower_mark_eV": -7.8, "upper_mark_eV": -6.8}, "N 2p": {"electrons_per_atom": 3.9, "centre_eV": -5.84, "lower_mark_eV": -8.3, "upper_mark_eV": -3.6}, "Br 4p": {"electrons_per_atom": 5.4, "centre_eV": -5.11, "lower_mark_eV": -5.9, "upper_mark_eV": -4.5}}, "shares_within_0.3_eV_of_the_valence_band_top_percent": {"Eu 4f": 99, "Eu 5d": 1}, "shares_within_0.3_eV_of_the_conduction_band_bottom_percent": {"Eu 5d": 75, "C 2p": 8, "N 2p": 4, "Br 4p": 2, "Eu 4f": 1, "the rest": 9}, "shares_of_the_highest_filled_state_percent": {"Eu 4f": 94, "N 2p": 3, "Br 4p": 2}, "shares_of_the_lowest_empty_state_percent": {"Eu 5d": 80, "Br 4p": 3, "N 2p": 2, "Eu 4f": 1, "the rest": 14}, "other_spins_edge_below_the_valence_band_top_eV": 3.37, "other_spins_edge_above_the_conduction_band_bottom_eV": 0.42, "top_and_bottom_have_opposite_spins": false}, "ground_state": {"method": "r²SCAN", "program": "our DFT code", "energy_above_hull_meV_per_atom": 0, "magnetic_order": "ferromagnetic"}, "run_times": {"this_property": ["Our DFT code, r²SCAN single point with density of states (7 atoms, 196 k-points, 1,568-point k-mesh for the density of states, spin-polarised): 37 s on 16 vCPUs (AMD EPYC)."]}}